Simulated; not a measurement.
{"series": "Be in place of B at the dislocations of BP", "what_changes": "the dislocation", "about": "These values are gathered from the members' own records, and the series may have further members that aren't given here. A pair of members is compared in the methods that have both. The methods disagree on it if two put it in opposite orders, each by more than any stated margin, and it's otherwise too close to tell if one is within that margin. Signs are counted likewise. A percentage is null where the mean size is within the margin. Agreement between methods doesn't show that they're right.", "quantities": [{"quantity": "the binding energy at the best place found, with the Fermi level at mid-gap unless a note says otherwise, in eV (positive for attraction)", "methods_and_checks": ["Plane-wave PAW DFT, on periodic arrays of dislocations 1 to 4 nm apart. r²SCAN relaxed the structures, and the other methods are single points. This kind of calculation missed its small check against measurements. In Si, r²SCAN binds neutral O 44% and neutral B 90% more strongly than measured, and neutral Au 53% more weakly, though measurements average over sites. A weaker check of sites, mostly against images of nitride alloys, passed with 9 of 10: in eight cases in GaN, AlN and diamond (four from one experiment) r²SCAN puts the solute on the observed side of the core, as its size alone would, and in GaN it picks the dislocation that gathers more Al, but not the one that gathers more Mg. Binding energies in other hosts, and the charge levels, are unchecked."], "members": [{"member": "30° Shockley partial (B core)", "note": "Its charge is −1 at the core and −1 in the perfect crystal. Its record lists doubts.", "r²SCAN": 0.28, "HSE06": 0.28, "dielectric-dependent r²SCAN hybrid": 0.28}, {"member": "30° Shockley partial (P core)", "note": "Its charge is −1 at the core and −1 in the perfect crystal. Its record lists doubts.", "r²SCAN": 0.86, "HSE06": 0.88, "dielectric-dependent r²SCAN hybrid": 0.88}], "agreement": {"margin": 0.03, "all methods": {"on_each_member's_sign": {"agree": 2, "disagree": 0}, "on_each_pair's_order": {"agree": 1, "disagree": 0}}, "HSE06 against r²SCAN": {"on_each_member's_sign": {"agree": 2, "disagree": 0}, "on_each_pair's_order": {"agree": 1, "disagree": 0}, "mean_difference": 0.01, "mean_absolute_difference_as_percent_of_the_mean_size": 1.8, "mean_absolute_difference_in_changes_between_members_as_percent_of_their_mean_size": 3.4}, "dielectric-dependent r²SCAN hybrid against r²SCAN": {"on_each_member's_sign": {"agree": 2, "disagree": 0}, "on_each_pair's_order": {"agree": 1, "disagree": 0}, "mean_difference": 0.01, "mean_absolute_difference_as_percent_of_the_mean_size": 1.8, "mean_absolute_difference_in_changes_between_members_as_percent_of_their_mean_size": 3.4}}}]}